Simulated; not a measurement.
{"material": "CoAl(110) on MgB₂(10−11) (aluminium diboride structure)", "family": "metal films on borides", "design": {"metal": "CoAl(110)", "substrate": "MgB2(10-11)"}, "interface": "CoAl(110) on MgB₂(10−11) (aluminium diboride structure)", "metal_structure": "caesium chloride", "model": "A clean film on a clean face, at 0 K. It is strained to a common cell with at least six of its atoms to a layer, and never to a smaller one or a multiple of that, even where the two lattices match, so it usually meets the face at many different sites. The work of adhesion is the work to part them, or twice the metal's surface energy if that is less. The contact angle follows from it by the Young–Dupré equation.", "method": "r²SCAN+rVV10 with PAW at 450 eV, in the DFT code. The learned potential PET-MAD searched for the face's reconstruction and the film's placing, and DFT relaxed the lowest that it found, with the ceramic's lower half held and the film's outer layers rigid. There is no dipole correction. Each material's crystal and surface energy, and an insulator's band edges, were calculated once beforehand, and aren't among this design's timed runs.", "check_against_measurements": {"summary": "The work of adhesion was compared with published wetting, mostly read at second hand (Samsonov 1973, Passerone 2006 and 2007, and others). Nearly all is of liquid drops, whose works were divided by 0.78, the median ratio of the liquids' measured tensions to the calculated surface energies. On 18 pairs, changes were 1.21 J/m² off, against 1.36 for predicting none. All 18 were calculated to wet fully, though 13 were measured at over 90°, perhaps on oxidised faces. Each value is then twice the metal's surface energy, whatever the substrate. With one disputed pair, Cu on TiB₂, the method is no better than predicting no change. The height is unchecked. Those pairs are all on TiB₂, ZrB₂ and HfB₂, so the other borides are unchecked, as are films of Sb, Bi and compounds.", "properties": {"work of adhesion": {"bar": "missed, with an error in a change of 1.21 J/m² where at most 0.45 was allowed, and 55% of signs right where 80% were needed", "least_change_taken_as_resolved": "1.3 J/m²"}}}, "warnings": ["The film is perfectly ordered, and none of its elements is let gather at a face. Its contact angle is only formal."], "work_of_adhesion_J_per_m2": 3.06, "work_to_part_J_per_m2": 3.06, "work_to_part_before_sides_relax_J_per_m2": 3.95, "work_to_part_by_PET_MAD_J_per_m2": 2.7, "given_back_as_sides_relax_J_per_m2": {"film": 0.27, "ceramic": 0.62}, "contact_angle_degrees": 82, "metal_surface_energy_J_per_m2": 2.67, "ceramic_surface_energy_mean_of_both_faces_J_per_m2": 2.13, "first_layer_above_highest_ceramic_atom_angstrom": 1.72, "first_layer_to_nearest_ceramic_atom": {"Al–B": {"least_angstrom": 2.21, "mean_angstrom": 2.47, "film_atoms": 6, "film_atoms_near_the_least": 4, "near_means_within_angstrom": 0.35}, "Al–Mg": {"least_angstrom": 2.62, "mean_angstrom": 2.78, "film_atoms": 6, "film_atoms_near_the_least": 5, "near_means_within_angstrom": 0.35}, "Co–B": {"least_angstrom": 1.97, "mean_angstrom": 2.21, "film_atoms": 6, "film_atoms_near_the_least": 4, "near_means_within_angstrom": 0.35}, "Co–Mg": {"least_angstrom": 2.48, "mean_angstrom": 2.72, "film_atoms": 6, "film_atoms_near_the_least": 4, "near_means_within_angstrom": 0.35}}, "in_the_top_angstrom_of_a_cell_of_the_bare_face": "2 B and 1 Mg", "area_angstrom2": 67.4, "film_principal_strains": [0.0513, -0.0479], "angle_as_laid_between_film_shortest_in_plane_bond_and_face_shortest_repeat_degrees": 35.6, "k_mesh": [6, 2, 1], "crystals": ["MgB₂ is indexed in P6/mmm, with a = 3.067 Å, c = 3.504 Å, as DFT relaxed it. It started from the Crystallography Open Database's entry 1000026, which PET-MAD relaxed first.", "CoAl is indexed in Pm-3m, with a = 2.818 Å, as DFT relaxed it. It started from the Materials Project's entry mp-284, which PET-MAD relaxed first."], "structure_relaxed_by_PET_MAD": {"cell_angstrom": [[-3.646, 2.896, 0.0], [-8.698, -11.585, 0.0], [0.0, 0.0, 25.721]], "elements": ["B", "B", "B", "B", "B", "Mg", "Mg", "Mg", "Mg", "Mg", "B", "B", "B", "B", "B", "B", "B", "B", "B", "B", "Mg", "Mg", "Mg", "Mg", "Mg", "B", "B", "B", "B", "B", "B", "B", "B", "B", "B", "Mg", "Mg", "Mg", "Mg", "Mg", "B", "B", "B", "B", "B", "B", "B", "B", "B", "B", "Mg", "Mg", "Mg", "Mg", "Mg", "B", "B", "B", "B", "B", "Al", "Al", "Al", "Al", "Al", "Al", "Co", "Co", "Co", "Co", "Co", "Co", "Al", "Al", "Al", "Al", "Al", "Al", "Co", "Co", "Co", "Co", "Co", "Co", "Al", "Al", "Al", "Al", "Al", "Al", "Co", "Co", "Co", "Co", "Co", "Co", "Al", "Al", "Al", "Al", "Al", "Al", "Co", "Co", "Co", "Co", "Co", "Co"], "positions_angstrom": [[-6.77, -9.011, 5.5], [-5.759, -6.115, 5.5], [-4.749, -3.219, 5.5], [-11.426, -9.011, 5.5], [-3.739, -0.322, 5.5], [-8.156, -6.903, 5.688], [-7.146, -4.006, 5.688], [-6.136, -1.11, 5.688], [-9.166, -9.799, 5.688], [-1.479, -1.11, 5.688], [-10.509, -7.706, 5.85], [-5.853, -7.706, 5.85], [-4.842, -4.81, 5.85], [-2.822, 0.983, 5.85], [-3.832, -1.913, 5.85], [-9.54, -8.044, 7.472], [-8.53, -5.148, 7.472], [-3.873, -5.148, 7.472], [-1.852, 0.645, 7.472], [-2.863, -2.251, 7.472], [-7.269, -8.835, 7.854], [-6.258, -5.939, 7.854], [-5.248, -3.043, 7.854], [-11.925, -8.835, 7.854], [-4.238, -0.146, 7.854], [-8.611, -6.743, 8.158], [-7.6, -3.846, 8.158], [-2.944, -3.846, 8.158], [-9.621, -9.639, 8.158], [-1.933, -0.95, 8.158], [-7.584, -7.102, 9.582], [-6.555, -4.206, 9.597], [-5.566, -1.304, 9.602], [-8.625, -9.993, 9.567], [-4.577, 1.594, 9.577], [-9.964, -7.909, 9.905], [-8.904, -5.03, 9.924], [-4.234, -5.009, 9.942], [-2.259, 0.782, 9.907], [-3.24, -2.106, 9.928], [-7.627, -8.724, 10.265], [-6.578, -5.838, 10.302], [-5.541, -2.926, 10.318], [-12.279, -8.725, 10.245], [-4.548, -0.029, 10.286], [-10.262, -6.198, 11.699], [-5.514, -6.203, 11.792], [-4.525, -3.261, 11.823], [-11.302, -9.056, 11.66], [-3.531, -0.36, 11.708], [-7.969, -7.098, 11.935], [-6.82, -4.123, 11.921], [-5.806, -1.104, 11.972], [-9.051, -9.899, 11.922], [-1.234, -1.142, 11.997], [-10.422, -7.766, 12.41], [-9.29, -4.925, 12.336], [-4.609, -4.892, 12.471], [-2.582, 0.936, 12.406], [-3.557, -1.971, 12.524], [-11.833, -9.164, 14.062], [-20.318, -18.021, 14.298], [-12.256, -11.984, 14.077], [-16.364, -15.032, 14.332], [-16.123, -12.251, 14.197], [-16.563, -17.822, 14.408], [-14.256, -10.78, 14.275], [-13.78, -7.884, 14.242], [-14.236, -13.65, 14.276], [-18.438, -16.46, 14.279], [-18.163, -13.595, 14.245], [-18.44, -19.439, 14.292], [-13.937, -9.282, 16.195], [-10.02, -9.302, 16.218], [-14.158, -12.169, 16.224], [-18.272, -15.039, 16.263], [-14.377, -15.066, 16.242], [-18.492, -17.966, 16.268], [-12.115, -10.717, 16.206], [-11.843, -7.861, 16.247], [-16.003, -10.726, 16.252], [-16.442, -16.469, 16.312], [-16.2, -13.609, 16.278], [-20.302, -16.512, 16.298], [-11.976, -9.269, 18.228], [-20.44, -17.958, 18.228], [-12.21, -12.165, 18.228], [-16.325, -15.061, 18.228], [-16.09, -12.165, 18.228], [-16.559, -17.958, 18.228], [-14.033, -10.717, 18.228], [-13.799, -7.821, 18.228], [-14.267, -13.613, 18.228], [-18.382, -16.51, 18.228], [-18.148, -13.613, 18.228], [-18.616, -19.406, 18.228], [-13.916, -9.269, 20.221], [-10.036, -9.269, 20.221], [-14.15, -12.165, 20.221], [-18.265, -15.061, 20.221], [-14.384, -15.061, 20.221], [-18.499, -17.958, 20.221], [-12.093, -10.717, 20.221], [-11.859, -7.821, 20.221], [-15.973, -10.717, 20.221], [-16.442, -16.51, 20.221], [-16.208, -13.613, 20.221], [-20.322, -16.51, 20.221]]}, "structure_relaxed_by_DFT": {"cell_angstrom": [[-3.646, 2.896, 0.0], [-8.698, -11.585, 0.0], [0.0, 0.0, 25.721]], "elements": ["B", "B", "B", "B", "B", "Mg", "Mg", "Mg", "Mg", "Mg", "B", "B", "B", "B", "B", "B", "B", "B", "B", "B", "Mg", "Mg", "Mg", "Mg", "Mg", "B", "B", "B", "B", "B", "B", "B", "B", "B", "B", "Mg", "Mg", "Mg", "Mg", "Mg", "B", "B", "B", "B", "B", "B", "B", "B", "B", "B", "Mg", "Mg", "Mg", "Mg", "Mg", "B", "B", "B", "B", "B", "Al", "Al", "Al", "Al", "Al", "Al", "Co", "Co", "Co", "Co", "Co", "Co", "Al", "Al", "Al", "Al", "Al", "Al", "Co", "Co", "Co", "Co", "Co", "Co", "Al", "Al", "Al", "Al", "Al", "Al", "Co", "Co", "Co", "Co", "Co", "Co", "Al", "Al", "Al", "Al", "Al", "Al", "Co", "Co", "Co", "Co", "Co", "Co"], "positions_angstrom": [[-6.77, -9.011, 5.5], [-5.759, -6.115, 5.5], [-4.749, -3.219, 5.5], [-11.426, -9.011, 5.5], [-3.739, -0.322, 5.5], [-8.156, -6.903, 5.688], [-7.146, -4.006, 5.688], [-6.136, -1.11, 5.688], [-9.166, -9.799, 5.688], [-1.479, -1.11, 5.688], [-10.509, -7.706, 5.85], [-5.853, -7.706, 5.85], [-4.842, -4.81, 5.85], [-2.822, 0.983, 5.85], [-3.832, -1.913, 5.85], [-9.54, -8.044, 7.472], [-8.53, -5.148, 7.472], [-3.873, -5.148, 7.472], [-1.852, 0.645, 7.472], [-2.863, -2.251, 7.472], [-7.269, -8.835, 7.854], [-6.258, -5.939, 7.854], [-5.248, -3.043, 7.854], [-11.925, -8.835, 7.854], [-4.238, -0.146, 7.854], [-8.611, -6.743, 8.158], [-7.6, -3.846, 8.158], [-2.944, -3.846, 8.158], [-9.621, -9.639, 8.158], [-1.933, -0.95, 8.158], [-7.588, -7.097, 9.608], [-6.566, -4.197, 9.628], [-5.569, -1.298, 9.627], [-8.615, -10.0, 9.584], [-4.571, 1.595, 9.595], [-9.962, -7.917, 9.93], [-8.928, -5.027, 9.938], [-4.25, -4.998, 9.958], [-2.26, 0.792, 9.933], [-3.25, -2.096, 9.949], [-7.627, -8.714, 10.27], [-6.618, -5.817, 10.309], [-5.572, -2.912, 10.33], [-12.28, -8.717, 10.25], [-4.567, -0.018, 10.301], [-10.237, -6.2, 11.711], [-5.518, -6.19, 11.877], [-4.54, -3.247, 11.86], [-11.289, -9.064, 11.684], [-3.557, -0.345, 11.75], [-7.984, -7.101, 11.982], [-6.834, -4.109, 11.944], [-5.805, -1.09, 12.001], [-9.039, -9.9, 11.963], [-1.231, -1.12, 12.027], [-10.391, -7.776, 12.413], [-9.28, -4.921, 12.34], [-4.614, -4.874, 12.493], [-2.576, 0.936, 12.434], [-3.55, -1.973, 12.532], [-11.775, -9.159, 14.062], [-20.304, -18.026, 14.344], [-12.218, -12.0, 14.099], [-16.354, -15.049, 14.366], [-16.111, -12.27, 14.228], [-16.545, -17.866, 14.462], [-14.251, -10.82, 14.244], [-13.75, -7.907, 14.242], [-14.252, -13.713, 14.242], [-18.408, -16.494, 14.264], [-18.166, -13.621, 14.228], [-18.401, -19.421, 14.29], [-13.917, -9.31, 16.189], [-9.997, -9.325, 16.217], [-14.14, -12.187, 16.219], [-18.26, -15.059, 16.268], [-14.36, -15.08, 16.25], [-18.475, -17.987, 16.279], [-12.095, -10.738, 16.212], [-11.821, -7.886, 16.255], [-15.989, -10.748, 16.25], [-16.426, -16.482, 16.315], [-16.186, -13.628, 16.277], [-20.282, -16.533, 16.312], [-11.959, -9.287, 18.238], [-20.423, -17.976, 18.238], [-12.193, -12.183, 18.238], [-16.308, -15.08, 18.238], [-16.074, -12.183, 18.238], [-16.542, -17.976, 18.238], [-14.016, -10.735, 18.238], [-13.782, -7.839, 18.238], [-14.25, -13.631, 18.238], [-18.365, -16.528, 18.238], [-18.131, -13.631, 18.238], [-18.6, -19.424, 18.238], [-13.899, -9.287, 20.23], [-10.019, -9.287, 20.23], [-14.133, -12.183, 20.23], [-18.248, -15.08, 20.23], [-14.368, -15.08, 20.23], [-18.482, -17.976, 20.23], [-12.076, -10.735, 20.23], [-11.842, -7.839, 20.23], [-15.956, -10.735, 20.23], [-16.425, -16.528, 20.23], [-16.191, -13.631, 20.23], [-20.306, -16.528, 20.23]]}, "notes_on_the_results": {"warnings": ["The ceramic's top, from which the height is taken, is at its highest B, and 0.27 Å above the bare face's. Of the atoms in its outer 1 Å, 4 of 10 B have risen by 0.15 to 0.27 Å, 3 of 10 B have sunk by 0.17 to 0.24 Å and 3 of 5 Mg have sunk by 0.12 to 0.15 Å. The rest have kept their heights within 0.1 Å."]}, "run_times": ["search of a film's placings with PET-MAD (108 atoms): 62 s on 16 vCPUs (Intel Xeon).", "r²SCAN+rVV10 relaxation of a slab, 5 runs (48 to 108 atoms): 35 to 390 s each on 16 vCPUs (AMD EPYC)."]}